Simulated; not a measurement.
{"formula": "CrHfSnO6", "space_group": "P-31c", "property": "magnetic ordering temperature, exchange couplings and magnons", "method": {"name": "r²SCAN+U (U = 1 eV on Cr) fit to collinear orders' energies, with a classical Monte Carlo", "program": "The DFT code and UppASD 6.0.2", "known_error": "On oxides and fluorides with a U it was mostly too low, and came within a quarter of the measured ordering temperature for 7 of 9 in our first test but only 1 of 11 in a second, where it gave 0.1 to 2 times the measured one, and it was far too high for a ferromagnetic iodide."}, "notes": ["The couplings are from the energies of collinear orders, with the relaxed crystal held. 11 runs were made, in cells of up to 36 atoms. The k-meshes have 48 to 144 points.", "The Curie–Weiss temperature is much rougher than an ordering temperature, and can have the wrong sign where couplings compete.", "A coupling's neighbours are the number of such pairs that an atom of its first site has, on average.", "With the same couplings, quantum spins S would have mean-field and Curie–Weiss temperatures (S + 1)/S times as large as these classical ones.", "With a U the couplings and magnons may still be too strong. Classical spins order too low, which can hide that in the temperature.", "The values leave out spin–orbit coupling.", "The remaining notes are on the crystal's structure and ground state.", "r²SCAN+U can choose the wrong magnetic order, or give one to a crystal that really has none."], "values": {"curie_temperature_K": 44, "mean_field_temperature_K": 59, "curie_weiss_temperature_K": 59, "model_keeps_the_order": true, "magnon_bandwidth_meV": 29, "spin_wave_stiffness_meV_Å2": 59, "exchange_stiffness_pJ_per_m": 0.47, "mean_spins_with_what_they_induce_μB": {"Cr": 2.0}, "chief_couplings": [{"pair": "Cr–Cr", "distance_Å": 5.11, "neighbours": 6, "J_meV": 0.08}, {"pair": "Cr–Cr", "distance_Å": 5.33, "neighbours": 6, "J_meV": 2.38}, {"pair": "Cr–Cr", "distance_Å": 7.38, "neighbours": 6, "J_meV": 0.07}]}, "structure": {"cell": {"a": 5.107, "c": 8.88}, "sites": [["Cr", "2c", "1/3", "2/3", 0.25], ["Hf", "2d", "2/3", "1/3", 0.25], ["Sn", "2b", 0, 0, 0], ["O", "12i", 0.0218, 0.3514, 0.1298]], "relaxed_in": "r²SCAN+U (U = 1 eV on Cr)", "starting_structure": "a calculated one from the Alexandria database"}, "ground_state": {"method": "r²SCAN+U", "program": "dft", "energy_above_hull_meV_per_atom": 147, "magnetic_order": "ferromagnetic"}, "notes_on_the_results": {"notes": ["They are fitted to E = −Σ J e·e over pairs of unit vectors, so a positive J favours parallel spins. There are 4 couplings, out to 8.9 Å, which take in those of longer bonds. Of the couplings, 1 is too small to tell from none, and taken as none. The fit has no separate term for one bond within that reach, at 8.85 Å, so its coupling is either missing or taken in by others. The fit misses the energies by 0.06 meV per spin, where those energies span 15 meV per spin.", "All of one atom's couplings add up to: Cr +15.2 meV.", "In the model this order is stable against every small turn, so no spiral, canting or other order lies lower.", "The magnons are from linear spin-wave theory without anisotropy. Their stiffness is the geometric mean of three principal values that run from 38 to 140 meV Å².", "The remaining notes are on the crystal's structure and ground state.", "The gap depends on the magnetic order: on the k-points of the final runs in r²SCAN+U, an order with opposed spins at +5.5 meV per Cr has a gap about 0.3 eV wider than the given order's.", "In our tests on oxides of tetravalent or pentavalent Cr, so narrow a gap in r²SCAN with a U was typically a quarter of HSE06's. So it may be several times too narrow, though the only one that we could set against measurement was too wide."]}, "run_times": {"this_property": ["r²SCAN+U single point, 2 runs (18 atoms, 144 k-points, spin-polarised): 25 to 43 s each on 4 vCPUs (AMD EPYC).", "r²SCAN+U single point, 9 runs (36 atoms, spin-polarised): from 19 s (75 k-points) to 50 s (54 k-points) on 16 vCPUs (AMD EPYC), summing to 4.4 min.", "UppASD, classical Heisenberg Monte Carlo temperature scan with the model's ground state and spin waves (2 spins and 18 couplings per cell, supercells of some thousands of spins): 16 s on 16 vCPUs (AMD EPYC).", "Together these used 79 vCPU-minutes."]}}